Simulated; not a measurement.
{"formula": "ZrAgZn", "space_group": "C2/m", "property": "plasma frequency and Fermi velocity", "method": {"name": "r²SCAN", "program": "The DFT code and BoltzTraP2 26.3.1", "known_error": "In our tests on 28 metals, its plasma frequencies missed the measured ones by 13% in the median and were mostly too high, most of all in the magnets Fe and FeSn, at 1.7 and 2.6 times the measured."}, "notes": ["BoltzTraP2 interpolated the bands from 1440 irreducible k-points. The sums over the Fermi surface are at 300 K, without spin–orbit coupling. The plasma frequency is Drude's, unscreened. All electrons are taken to have one mean free path λ, which isn't calculated. Correlations that make electrons heavier are left out."], "values": {"plasma_frequency_eV": 3.66, "rms_fermi_velocity_1e5_m_per_s": 4.01, "resistivity_times_mean_free_path_1e-16_ohm_m2": 16.0, "lowest_plasma_frequency_eV": 3.29, "highest_plasma_frequency_eV": 3.96, "resistivity_times_mean_free_path_along_best_axis_1e-16_ohm_m2": 13.9, "resistivity_times_mean_free_path_along_worst_axis_1e-16_ohm_m2": 19.1}, "structure": {"cell": {"a": 10.819, "b": 3.284, "c": 7.521, "beta": 125.39}, "sites": [["Zr", "4i", 0.099, 0, 0.334], ["Ag", "4i", 0.3474, 0, 0.9547], ["Zn", "4i", 0.3677, 0, 0.3327]], "relaxed_in": "r²SCAN", "starting_structure": "a calculated one from the Alexandria database"}, "ground_state": {"method": "r²SCAN", "program": "dft", "energy_above_hull_meV_per_atom": 68, "magnetic_order": "none"}, "notes_on_the_results": {"notes": ["The plasma frequency is 3.96 eV along b, 3.70 at 6° from the normal to the bc plane and 3.29 at 6° from c, with a root mean square of 3.66. On their own k-mesh, these sums have 0.58 states per eV and atom at the Fermi level.", "The resistivity times λ is 13.9 × 10⁻¹⁶ Ω m² along b, 15.7 at 3° from the normal to the bc plane and 19.1 at 3° from c, with a harmonic mean of 16.0.", "The remaining notes are on the crystal's structure and ground state.", "Another structure of this formula, one from Alexandria in space group P6_3/mmc, lies 27 meV per atom below the crystal."]}, "run_times": {"this_property": ["r²SCAN single point with band energies, 5 runs (6 atoms, 450 k-points): from 6 s (bands at 205 k-points) to 20 s (bands at 320 k-points) on 16 vCPUs, summing to 70 s.", "BoltzTraP2, band interpolation and Boltzmann transport, 3 runs (6 atoms): from 3 s (4 bands, 205 irreducible k-points) to 10 s (5 bands, 1,440 irreducible k-points) on 4 vCPUs (AMD EPYC), summing to 17 s.", "Together these used 20 vCPU-minutes."]}}